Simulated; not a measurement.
{"formula": "HfTiO4", "space_group": "I-4m2", "property": "quasiparticle band gap", "method": {"name": "G₀W₀ from r²SCAN with the DFT code's correction for the incomplete basis, without phonons or spin–orbit coupling, but for the values that name the coupling", "program": "The DFT code, with the basis correction from", "known_error": "In our tests on 28 compounds of Ti, V or Cr, G₀W₀ from r²SCAN with the basis correction and the self-energy's diagonal alone missed 9 measured band gaps by 0.3 eV on average (by 6% in the median) and by 0.9 at worst, and was too wide in 7 and too narrow in 2. It lay from 0.27 eV below to 2.61 eV above the 19 measured optical gaps, which excitons can lower, and differed from them by 32% in the median. Spin–orbit coupling was included in 24 of those tests."}, "notes": ["For the gap with spin–orbit coupling, each band edge is moved as the coupling moves it in r²SCAN.", "Excitons absorb light below this gap: by some tens of meV in a covalent semiconductor, by up to several tenths of an eV in an oxide, and by 1 to 4 eV where molecular ions or separate groups, such as NO₂⁻ or VO₄³⁻, hold them.", "Coordinates of k are in the reciprocal axes of the conventional cell."], "structure": {"cell": {"a": 3.889, "c": 10.081}, "sites": [["Hf", "2a", 0, 0, 0], ["Ti", "2c", 0, 0.5, 0.25], ["O", "4e", 0, 0, 0.2131], ["O", "4f", 0, 0.5, 0.0546]], "relaxed_in": "r²SCAN", "starting_structure": "a calculated one from the Open Quantum Materials Database"}, "values": {"band_gap_eV": 3.8, "gap_type": "indirect", "valence_top_at": "zone-boundary point k = (0.5, 0.5, 0)", "conduction_bottom_at": "Γ", "least_direct_gap_eV": 4.16, "least_direct_gap_at": "zone-boundary point k = (0, 0, 1)", "numerical_error_eV": 0.25, "quasiparticle_weight_at_valence_top": 0.73, "quasiparticle_weight_at_conduction_bottom": 0.74, "gap_between_the_same_states_in_r²SCAN_eV": 2.63, "gap_between_the_same_states_with_bare_exchange_eV": null, "band_gap_with_spin_orbit_eV": 3.8, "least_direct_gap_with_spin_orbit_eV": 4.15}, "measured": ["Measured on HfTiO4 (orthorhombic, Pbcn): optical gap 3.42 eV (film, as deposited, indirect allowed transition, XPS Hf:Ti 0.48:0.52, optical absorption).", "Measured on HfTiO4 (orthorhombic, Pbcn): optical gap 3.42 eV (nanostructure, nanocrystalline sputtered film, allowed indirect transition, optical transmission)."], "ground_state": {"method": "r²SCAN", "program": "dft", "energy_above_hull_meV_per_atom": 46, "band_gap_eV": 2.63, "band_gap_with_spin_orbit_eV": 2.63, "magnetic_order": "none"}, "notes_on_the_results": {"notes": ["On 75 k-points, with the screening and the empty bands cut off at 100 eV, G₀W₀'s gap is an unconverged 3.94 eV between the final edge states. Extrapolating the mesh, from 32 and 75 points, changes that by −0.03 eV. The DFT code's own correction for the incomplete basis, taken from two further runs on that finer mesh, one without it and one with it and with the program's own choice of bands and screening cutoff, changes it by −0.12 eV. An edge lies between the mesh's points, where the correction is interpolated. The numerical error is about ±0.25 eV, mostly from the basis. The basis's share of that error isn't measured for this crystal, but is taken as 40% of the correction, and at least 0.25 eV.", "An edge lies at a k-point that only the coarser mesh has, so the gap with bare exchange isn't given.", "The compact d levels of Ti converge very slowly with the basis in GW, so where they form a band edge, the gap rests on the DFT code's correction for that basis, and may be off by a few tenths of an eV. Its accuracy isn't established for Ti, where the error may be larger.", "Spin–orbit coupling changes r²SCAN's gap by under 0.02 eV.", "As is usual, this G₀W₀ takes only the self-energy's diagonal, and linearises the quasiparticle equation. The weights Z are from the runs without the basis correction.", "The DFT code gives the quasiparticle levels and their correction for the basis, and our own scripts extrapolate them in k-points and interpolate them onto a denser mesh of k-points.", "The remaining notes are on the crystal's structure and ground state.", "Another structure of this formula, one from the Materials Project in space group P1, lies 17 meV per atom below the crystal."]}, "run_times": {"this_property": ["G₀W₀@r²SCAN quasiparticle energies with their ground state, 2 runs (6 atoms, 204 bands, 100 eV screening cutoff): 12 s (32 k-points) and 22 s (75 k-points) on 4 vCPUs (AMD EPYC).", "r²SCAN single point with band energies (6 atoms, 147 k-points, bands at 10 k-points): 6 s on 4 vCPUs (AMD EPYC).", "G₀W₀@r²SCAN quasiparticle energies without the basis correction, with their ground state (6 atoms, 75 k-points, 204 bands, 100 eV screening cutoff): 19 s on 4 vCPUs (Intel Xeon).", "G₀W₀@r²SCAN quasiparticle energies with the basis correction, with their ground state (6 atoms, 75 k-points, 166 bands, 101 eV screening cutoff): 32 s on 4 vCPUs (Intel Xeon).", "r²SCAN+SOC single point with band energies (6 atoms, 147 k-points, with a search for the band edges over many further k-points): 10 s on 16 vCPUs (AMD EPYC).", "Together these used 8.7 vCPU-minutes."]}}